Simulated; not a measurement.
{"formula": "GaSb", "space_group": "F-43m", "property": "an insulator's gap by self-consistent GW, the same whatever the starting functional", "method": {"name": "QSGW, starting from the crystal as relaxed in r²SCAN+rVV10", "program": "VASP 6.6.1; our DFT code", "as_run": ["QSGW, by VASP on top of our DFT code's G₀W₀, on the structure that r²SCAN+rVV10 relaxed in our DFT code, without spin–orbit coupling or phonons. Starting from HSE06, the levels and orbitals are iterated in both G and the screening."], "by_quantity": ["band gap, least direct gap: QSGW"], "in_general": "Quasiparticle self-consistent GW iterates the levels and orbitals until they reproduce themselves, so it doesn't depend on the starting functional. Its screening lacks the attraction between electrons and holes and is too weak, so its gaps were 0.55 eV wider than measured ones on average over 154 crystals (Großmann and colleagues, 2025). Spin–orbit coupling and phonons, which both narrow gaps, are left out. Our DFT code calculates the first step and VASP the further cycles. Our own scripts extrapolate the first step in plane waves and k-points, add the cycles' change, corrected for their coarse mesh, and interpolate onto denser bands."}, "notes": ["QSGW, by VASP on top of our DFT code's G₀W₀, on the structure that r²SCAN+rVV10 relaxed in our DFT code, without spin–orbit coupling or phonons. Starting from HSE06, the levels and orbitals are iterated in both G and the screening.", "Spin–orbit coupling on Sb can narrow the gap by tenths of an eV or more where its p or d states form a band edge, above all a degenerate one."], "values": {"band_gap_by_QSGW_in_eV": 1.17, "least_direct_gap_by_QSGW_in_eV": 1.17}, "structure": {"cell": {"a": 6.104}, "sites": [["Ga", "4a", 0, 0, 0], ["Sb", "4c", 0.25, 0.25, 0.25]], "relaxed_in": "r²SCAN+rVV10", "starting_structure": "a calculated one from the Materials Project"}, "notes_on_the_results": {"notes": ["Band gap by QSGW: 1.17 eV, direct, at Γ.", "Between the two edge states HSE06 gives a gap of 0.87 eV, one step of GW from it gives 1.08 and QSGW gives 1.17.", "Convergence: the first step is our DFT code's, extrapolated in its k-mesh and basis. What the cycles add to it is VASP's, on 64 k-points with the screening cut off at 100 eV. A cutoff of 180 eV with more empty bands iterated, on a coarser mesh, changes that by −0.02 eV, which is included. The numerical error is about ±0.09 eV, its largest part from the first step's extrapolations."], "on_the_method": {"caveats": ["The numerical error is about ±0.09 eV, its largest part from the first step's extrapolations."], "uncertainty_of_the_calculation": {"band gap": "0.09 eV"}}}, "run_times": {"this_calculation": ["Our DFT code, G₀W₀@HSE06 quasiparticle energies with their ground state, 2 runs (2 atoms, 143 bands, 100 eV screening cutoff): 2.6 min (128 k-points) and 5.6 min (7×7×7 k-mesh) on 4 vCPUs (Intel Xeon).", "Our DFT code, G₀W₀@r²SCAN quasiparticle energies with their ground state, 4 runs (2 atoms, 2×2×2 k-mesh): from 4 s (143 bands, 100 eV screening cutoff) to 8.7 min (1,919 bands, 600 eV screening cutoff) on 4 vCPUs (Intel Xeon), summing to 13 min.", "Our DFT code, r²SCAN+rVV10 single point with band energies, 2 runs (2 atoms, 7×7×7 k-mesh): 3 s (bands at 25 k-points) and 3 s (bands at 2 k-points) on 4 vCPUs (Intel Xeon)."]}}